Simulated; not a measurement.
{"material": "amorphous Ge₂₇Se₅₆Te₁₇", "nominal_atomic_percent": {"Ge": 27.0, "Se": 56.0, "Te": 17.0}, "how_its_cells_were_made": "A learned potential (a NEP) cooled 6 melts of about 100 atoms (starting temperature 1200 K) at 0.7 K/ps, under 0.3 GPa, and another, PET-MAD, annealed them. VASP, in r²SCAN+rVV10 without spin, then relaxed each glass's atoms and volume at 0 K. The melts were cooled under a load, which was chosen to bring six trial glasses near their measured densities. So fast a quench leaves more disorder than a real glass has, and the composition may really crystallise or unmix.", "cell": "Number 1 of 6. One cell's values scatter about the glass's.", "atoms_in_the_cell": {"Ge": 27, "Se": 56, "Te": 17}, "structure": {"method": "A learned potential's quench, last relaxed in r²SCAN+rVV10 by our DFT code.", "cubic_cell_side_angstrom": 14.597, "positions_angstrom": {"Ge": [[11.49, 8.19, 7.0], [5.43, 13.98, 11.22], [2.78, 7.32, 5.49], [1.8, 7.12, 13.41], [7.01, 13.61, 4.05], [6.29, 3.62, 14.28], [3.24, 3.98, 4.16], [11.82, 6.44, 10.16], [12.63, 4.34, 7.47], [5.5, 8.16, 7.74], [3.97, 4.68, 8.14], [4.04, 12.83, 3.2], [3.17, 1.34, 7.31], [10.07, 12.88, 0.69], [7.68, 5.01, 7.77], [11.93, 12.7, 9.77], [7.8, 12.17, 13.36], [7.4, 3.89, 10.67], [8.7, 6.12, 1.11], [1.71, 8.59, 2.15], [13.33, 14.15, 0.01], [9.19, 0.6, 10.18], [0.17, 2.65, 6.07], [10.03, 13.67, 6.89], [1.14, 12.27, 2.23], [0.18, 11.56, 10.19], [9.45, 6.24, 4.58]], "Se": [[5.86, 4.74, 12.24], [9.99, 1.19, 8.0], [2.89, 2.53, 9.27], [12.41, 2.74, 5.67], [8.99, 2.45, 11.68], [4.0, 6.17, 3.8], [7.19, 14.03, 9.64], [4.14, 9.21, 6.1], [7.98, 7.47, 13.85], [8.68, 10.93, 0.64], [0.26, 10.27, 1.26], [9.77, 8.45, 5.38], [12.64, 10.75, 10.87], [11.2, 5.97, 12.4], [4.58, 4.72, 0.93], [8.14, 5.98, 9.87], [13.11, 9.98, 6.8], [3.6, 13.39, 9.73], [1.98, 5.99, 7.21], [4.54, 1.37, 12.17], [4.19, 2.8, 2.3], [8.35, 0.58, 2.89], [13.13, 6.51, 6.64], [11.29, 4.23, 9.39], [10.99, 6.66, 1.41], [6.72, 2.96, 8.58], [4.41, 7.6, 9.8], [8.51, 3.78, 0.52], [11.21, 5.26, 3.34], [4.44, 3.09, 6.09], [4.91, 0.14, 4.37], [2.21, 11.83, 4.32], [10.24, 11.85, 8.35], [10.38, 14.0, 2.79], [10.87, 14.05, 11.41], [9.3, 4.43, 6.14], [14.13, 7.14, 10.02], [8.87, 11.17, 11.49], [1.1, 6.58, 1.03], [1.31, 0.59, 6.03], [0.92, 8.32, 4.38], [10.46, 8.12, 9.14], [12.08, 12.14, 14.27], [8.71, 14.27, 13.95], [4.39, 13.88, 7.54], [14.0, 13.5, 8.99], [12.14, 13.76, 5.81], [0.11, 3.54, 8.27], [6.18, 6.27, 6.46], [6.1, 11.66, 3.02], [0.86, 3.97, 4.2], [5.71, 1.3, 14.21], [8.08, 12.66, 5.92], [3.02, 13.27, 1.11], [7.56, 6.54, 3.16], [5.46, 12.37, 13.02]], "Te": [[7.3, 9.93, 8.25], [0.88, 2.92, 0.37], [12.46, 11.44, 4.84], [0.77, 14.45, 13.0], [13.01, 3.01, 1.6], [4.25, 8.93, 1.65], [10.37, 8.19, 13.3], [14.37, 8.35, 12.24], [3.74, 8.93, 13.53], [11.79, 1.64, 14.17], [1.6, 11.94, 12.38], [7.12, 9.39, 10.98], [2.36, 4.99, 12.02], [1.54, 10.23, 8.42], [14.55, 3.84, 12.5], [3.78, 10.1, 10.03], [13.94, 14.12, 2.56]]}}, "density": {"method": "The volume that VASP's r²SCAN+rVV10 gave after the learned potential's quench.", "known_error": "It was about 4% under the measured density in 32 chalcogenide glasses and films.", "g_per_cm3": 4.57}, "thermal_conductivity": {"method": "Calculated by the harmonic theory of Allen and Feldman, in r²SCAN+rVV10 without spin, by our plane-wave PAW DFT code. That relaxed the cell's atoms again at its volume, to 0.003 eV/Å, and found its force constants by perturbation theory, at 300 eV and Γ. They were interpolated to 4×4×4 wavevectors, with the long-ranged forces of the Born charges. A mode's diffusivity sums its couplings to the others by the heat flux, and we gave that sum's delta function a Gaussian's standard deviation of 0.37 meV, which is four spacings of the lower half of the modes. The modes have Bose–Einstein statistics, and the structure is frozen at every temperature. Anharmonicity, the long free paths of sound waves, any electrons' heat and a film's interfaces are left out.", "known_error": "It usually reads low, and it failed its check on changes. For about 35 chalcogenide glasses and films at room temperature, it gave a median of about 0.75 of the measured value, and 0.6 to 1.15 for eight in ten. Most bulk selenides read about 0.7, as did Ge₂Sb₂Te₅, the best-measured film, while one laboratory's films and two Te-rich glasses mostly read high. It followed the changes among bulk Ge–Ga–Se glasses, but among like tellurides it did worse than assuming none. Other temperatures are unchecked, and many such glasses soften or crystallise below 600 K.", "at_300_k_w_per_m_k": 0.148, "along_x_y_and_z_at_300_k_w_per_m_k": [0.15, 0.13, 0.163], "by_temperature_w_per_m_k": {"100 K": 0.133, "150 K": 0.141, "200 K": 0.145, "250 K": 0.147, "300 K": 0.148, "400 K": 0.149, "500 K": 0.149, "600 K": 0.15}}, "dielectric_response": {"method": "Perturbation theory in r²SCAN+rVV10 by our DFT code, on one shifted k-point, with the ions' part from the harmonic modes at Γ. One soft mode can dominate that part in a cell.", "known_error": "These weren't checked against measurements, and defect levels in a quenched cell's gap can inflate them. In 99 chalcogenide cells the electronic constant was a median 6% above that of a method in VASP, and the static one 9%.", "electronic_dielectric_constant": 7.78, "static_dielectric_constant": 10.7, "mean_born_charges_e": {"Ge": 2.49, "Se": -1.16, "Te": -0.12}}, "run_times": ["r²SCAN+rVV10 relaxation, perturbation theory with a field and Allen–Feldman sums in our DFT code (100 atoms): 1,267 s on 16 vCPUs (AMD EPYC)."]}